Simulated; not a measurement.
{"formula": "Ba4Nb2WO12", "space_group": "R3m", "property": "band gap under pressure", "method": {"name": "r²SCAN, from cells of slightly less and more volume with the shape and atoms relaxed, at 0 K", "program": "dft", "known_error": "In our tests of r²SCAN on nine mostly stiff crystals without moments, the gap's dE/d ln V was on average 1.0 eV from the measured one and its dE/dP 7 meV per GPa, though a soft crystal's error per GPa can be many times that."}, "notes": ["The slopes leave out spin–orbit coupling, which can change them.", "The remaining notes are on the crystal's structure and ground state.", "In a wide-gap oxide of Ti, V, Nb, Ta, Mo or W, the gap in r²SCAN is typically 0 to 15% below the measured edge of absorption, by our tests."], "values": {"gap_slope_with_pressure_meV_per_GPa": 10.4, "gap_slope_with_log_volume_eV": -1.22, "least_direct_gap_slope_with_log_volume_eV": -1.22, "hydrostatic_bulk_modulus_GPa": 117}, "structure": {"cell": {"a": 5.785, "c": 28.143}, "sites": [["Ba", "3a", 0, 0, 0], ["Ba", "3a", 0, 0, 0.1532], ["Ba", "3a", 0, 0, 0.4232], ["Ba", "3a", 0, 0, 0.5792], ["Nb", "3a", 0, 0, 0.2898], ["Nb", "3a", 0, 0, 0.7127], ["W", "3a", 0, 0, 0.8678], ["O", "9b", 0.1631, 0.8369, 0.3277], ["O", "9b", 0.1637, 0.8363, 0.7428], ["O", "9b", 0.1645, 0.8355, 0.9141], ["O", "9b", 0.1753, 0.8247, 0.503]], "relaxed_in": "r²SCAN", "starting_structure": "a calculated one from the Materials Project"}, "ground_state": {"method": "r²SCAN", "program": "dft", "energy_above_hull_meV_per_atom": 0, "band_gap_eV": 3.21, "band_gap_with_spin_orbit_eV": 3.17, "magnetic_order": "none"}, "notes_on_the_results": {"notes": ["With 2% less and more volume (steps of 0.02 in ln V), and the shape and atoms relaxed, the pressure changes by +2.46 and −2.21 GPa, which is a bulk modulus of 117 GPa. Each 1% of volume changes a by 0.28% and c by 0.44%.", "The r²SCAN gap changes by +23 meV when squeezed and by −26 meV when stretched, so dE/d ln V is −1.22 eV and dE/dP is 10.4 meV per GPa.", "The gap stays direct, so the least direct gap has nearly the same slope."]}, "run_times": {"this_property": ["r²SCAN relaxation in a fixed cell, 5 runs (19 atoms, 196 k-points): from 18 s (4 steps) to 64 s (8 steps) on 16 vCPUs (AMD EPYC), summing to 2.7 min.", "r²SCAN single point with band energies, 3 runs (19 atoms, 32 k-points): from 15 s (bands at 26 k-points) to 16 s (bands at 20 k-points) on 4 vCPUs (AMD EPYC), summing to 46 s.", "Together these used 46 vCPU-minutes."]}}